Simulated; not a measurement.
{"formula": "Ba6PdPtAu2", "space_group": "R3", "property": "Bader charges", "method": {"name": "r²SCAN, with Bader's analysis of the density", "program": "our DFT code", "known_error": "In our tests on over 100 crystals, our DFT code's and VASP's mean charges of an element differed by 0.01 e in the median, and by about 0.3 e at most, in perchlorates, where our DFT code's match a calculation with all the electrons."}, "notes": ["A Bader charge is not an oxidation state: in a salt it's usually smaller, and in an alloy it also counts how the atoms share the space.", "Our own script averages the atoms' charges, and gives any maximum of the density on a bond between two like atoms of a non-metal or metalloid to those atoms.", "Electrons between the atoms, as in an electride, count as an atom's unless the density has a maximum there.", "The values leave out spin–orbit coupling."], "structure": {"cell": {"a": 8.024, "c": 22.482}, "sites": [["Ba", "9b", 0.0024, 0.3561, 0], ["Ba", "9b", 0.0101, 0.6506, 0.4984], ["Pd", "3a", 0, 0, 0.246], ["Pt", "3a", 0, 0, 0.7457], ["Au", "3a", 0, 0, 0.4241], ["Au", "3a", 0, 0, 0.9262]], "relaxed_in": "r²SCAN", "starting_structure": "a calculated one from the Alexandria database"}, "values": {"mean_charges_e": {"Ba": 1.06, "Pd": -1.61, "Pt": -1.8, "Au": -1.49}, "mean_basin_volumes_Å3": {"Ba": 37.9, "Pd": 45.9, "Pt": 46.2, "Au": 49.1}}, "ground_state": {"method": "r²SCAN", "program": "our DFT code", "energy_above_hull_meV_per_atom": 33, "magnetic_order": "none"}, "run_times": {"this_property": ["Our DFT code, r²SCAN single point with Bader charges (10 atoms, 6×6×6 k-mesh): 23 s on 16 vCPUs (AMD EPYC)."]}}